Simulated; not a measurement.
{"formula": "Ba2Sn", "space_group": "Pnma", "property": "Seebeck coefficient against doping and temperature", "of": {"carriers": "electrons"}, "method": {"name": "Boltzmann equation at a constant relaxation time, on r²SCAN's bands with spin–orbit coupling", "program": "The DFT code and BoltzTraP2 26.3.1", "known_error": "In our tests on 18 doped crystals with gaps under 1 eV in r²SCAN, it missed 76 measured coefficients by 24 μV/K in the median, and nine in ten by under 100. Our checks add no k-points between the lines that a note describes, so a value can occasionally be off by several times what they show, above all where many bands cross near an edge, as in a supercell."}, "notes": ["The undoped values hang on the gap, and the coefficient above all on the assumption that electrons and holes have the same relaxation time. At 300 K they hold only for a perfect crystal, since a real one's defects can outnumber so few carriers.", "Each mass is that of one parabolic band with as many electrons and the same conductivity or Seebeck coefficient. Those are of the electrons alone, and count the undoped crystal's own among them.", "The values without an axis are for grains of all orientations side by side.", "While one sign of carrier conducts, the coefficient depends on how the relaxation time changes with energy, and not on its length. The second set of values has scattering in proportion to the density of states, which in doped crystals missed measurements by more, nearly always falling short, and sometimes had the wrong sign.", "Doping only moves the Fermi level in the static crystal's bands, which is crude at 10²¹ per cm³. Phonon drag and polarons are left out, and whether the crystal can be so doped or so heated isn't calculated."], "caution": "Some of these results are doubtful; see the notes after them.", "structure": {"cell": {"a": 8.816, "b": 5.672, "c": 10.656}, "sites": [["Ba", "4c", 0.0202, 0.25, 0.178], ["Ba", "4c", 0.1533, 0.25, 0.5795], ["Sn", "4c", 0.2491, 0.25, 0.8975]], "relaxed_in": "r²SCAN", "starting_structure": "a calculated one from the Materials Project"}, "values": {"net_doping_per_cm3": [1e+18, 1e+19, 1e+20, 1e+21], "seebeck_coefficient_microvolt_per_K": {"300 K": [-342, -165, -55, -37], "600 K": [-100, -232, -115, -68], "900 K": [-80, -142, -170, -95]}, "seebeck_coefficient_with_scattering_by_density_of_states_microvolt_per_K": {"300 K": [-285, -110, -14, 25], "600 K": [-160, -172, -39, 42], "900 K": [-114, -130, -72, 36]}, "seebeck_coefficient_by_axis_microvolt_per_K": {"a": {"300 K": [-343, -163, -54, -64], "600 K": [-174, -242, -125, -109], "900 K": [-119, -179, -203, -139]}, "b": {"300 K": [-336, -160, -49, -16], "600 K": [-59, -215, -100, -31], "900 K": [-43, -105, -141, -49]}, "c": {"300 K": [-366, -188, -70, null], "600 K": [-162, -267, -138, null], "900 K": [-140, -196, -196, null]}}, "conductivity_over_relaxation_time_1e18_per_ohm_m_s": {"300 K": [0.092, 0.84, 5.7, 30], "600 K": [0.3, 0.74, 5.3, 27], "900 K": [1.1, 1.3, 4.5, 23]}, "conductivity_over_relaxation_time_by_axis_1e18_per_ohm_m_s": {"a": {"300 K": [0.064, 0.59, 3.9, 30], "600 K": [0.18, 0.5, 3.6, 28], "900 K": [0.74, 0.87, 3.4, 25]}, "b": {"300 K": [0.17, 1.5, 9.4, 31], "600 K": [0.55, 1.3, 8.3, 28], "900 K": [1.9, 2.1, 6.7, 24]}, "c": {"300 K": [0.042, 0.42, 4.0, 29], "600 K": [0.16, 0.43, 3.8, 25], "900 K": [0.68, 0.81, 3.4, 21]}}, "undoped_seebeck_coefficient_microvolt_per_K": {"300 K": -29, "600 K": -37, "900 K": -71}, "undoped_seebeck_coefficient_with_scattering_by_density_of_states_microvolt_per_K": {"300 K": -214, "600 K": -128, "900 K": -111}, "undoped_seebeck_coefficient_by_axis_microvolt_per_K": {"a": {"300 K": -261, "600 K": -120, "900 K": -110}, "b": {"300 K": 42, "600 K": 5, "900 K": -35}, "c": {"300 K": -97, "600 K": -100, "900 K": -131}}, "undoped_conductivity_over_relaxation_time_1e18_per_ohm_m_s": {"300 K": 0.01, "600 K": 0.28, "900 K": 1.1}, "undoped_conductivity_over_relaxation_time_by_axis_1e18_per_ohm_m_s": {"a": {"300 K": 0.0053, "600 K": 0.16, "900 K": 0.73}, "b": {"300 K": 0.021, "600 K": 0.54, "900 K": 1.9}, "c": {"300 K": 0.0043, "600 K": 0.14, "900 K": 0.67}}, "undoped_carriers_of_each_sign_per_cm3": {"300 K": 6.2e+16, "600 K": 2.3e+18, "900 K": 1.4e+19}, "fermi_level_above_the_conduction_band_bottom_eV": {"300 K": [-0.04, 0.03, 0.18, 0.46], "600 K": [-0.09, -0.01, 0.16, 0.44], "900 K": [-0.07, -0.05, 0.11, 0.4]}, "conductivity_mass_in_electron_masses": {"300 K": [0.31, 0.34, 0.49, 0.94], "600 K": [0.4, 0.41, 0.54, 1.1], "900 K": [0.53, 0.54, 0.64, 1.2]}, "seebeck_mass_in_electron_masses": {"300 K": [0.32, 0.33, 0.4, 1.2], "600 K": [0.36, 0.37, 0.46, 1.2], "900 K": [0.47, 0.48, 0.56, 1.1]}, "highest_power_factor_over_relaxation_time_1e10_W_per_m_K2_s": {"300 K": 4.8, "600 K": 13, "900 K": 21}, "doping_at_that_power_factor_per_cm3": {"300 K": 7e+20, "600 K": 9e+20, "900 K": 9e+20}, "seebeck_coefficient_at_that_power_factor_microvolt_per_K": {"300 K": -44, "600 K": -72, "900 K": -99}, "with_a_coefficient_of_at_least_100_microvolt_per_K": {"highest_power_factor_over_relaxation_time_1e10_W_per_m_K2_s": {"300 K": 2.3, "600 K": 7.2, "900 K": 21}, "doping_at_that_power_factor_per_cm3": {"300 K": 1e+19, "600 K": 1e+20, "900 K": 8e+20}, "seebeck_coefficient_at_that_power_factor_microvolt_per_K": {"300 K": -140, "600 K": -101, "900 K": -101}}, "gap_of_these_bands_eV": 0.25}, "ground_state": {"method": "r²SCAN", "program": "dft", "energy_above_hull_meV_per_atom": 0, "magnetic_order": "none"}, "notes_on_the_results": {"notes": ["The undoped crystal's own electrons and holes change the coefficient by 10 μV/K or more up to 10¹⁹ per cm³ at 600 K and up to 10¹⁹ at 900 K, and the second set's often at heavier doping and lower temperature too. Those values hang on the gap, and on giving electrons and holes the same relaxation time. r²SCAN usually makes a gap too narrow. HSE06 gives these bands a gap of 0.38 eV.", "The bands have a gap of 0.25 eV, against a gap of 0.25 eV without spin–orbit coupling.", "Within 0.3 eV of their bottom, the conduction bands have minima at Γ (one valley).", "The sums count the calculated bands' states within 1.2 eV of the band edges, with BoltzTraP2's limit on the Fermi function's argument (fd._FD_XMAX) set to 60. For the second set, our script finds the mean squared velocity at each energy in bins of 0.005 meV, on up to eight randomly shifted k-meshes.", "BoltzTraP2 interpolated the bands from 356 k-points that symmetry leaves distinct, and misses further points near the edges by about 1 meV. The crystal's lattice planes lie up to 10.7 Å apart, so each k-point near a band edge was put on a line of 12 across the zone, at right angles to those planes. As a check, the sums were repeated with lines of half as many, and with a Fourier series that is smoother from one line to the next, and on a coarser mesh of the interpolated bands, each time with other random shifts. That changes the given tables of Seebeck coefficients and conductivities by 4% or less, with a coefficient's size taken as at least 86 μV/K and at most 500. Any that it changes by over 5%, or doesn't give, is null, as is an axis's coefficient wherever its conductivity is. So is any mass or power factor that rests on one, or itself changes by over 10%, or whose best doping isn't settled.", "The highest power factor is sought among the dopings of 10¹⁷ to 10²¹ per cm³ that give the coefficient the carriers' own sign, and leave the Fermi level within 0.5 eV of the gap. At 300, 600 and 900 K its coefficient is under 100 μV/K in size, so the carriers' own conduction of heat would leave a poor thermoelectric.", "The remaining notes are on the crystal's structure and ground state.", "In r²SCAN, a gap as narrow as this crystal's is often half the real one, or less."]}, "run_times": {"this_property": ["r²SCAN+SOC single point with band energies, 5 runs (12 atoms, 54 k-points): from 30 s (bands at 24 k-points) to 12 min (bands at 245 k-points) on 16 vCPUs, summing to 15 min.", "BoltzTraP2, band interpolation and Boltzmann transport, 4 runs (12 atoms, 18 bands): from 13 s to 30 s (both of those: 356 irreducible k-points) on 4 vCPUs (AMD EPYC), summing to 78 s.", "BoltzTraP2, band interpolation and search for valleys (12 atoms, 18 bands, 117 irreducible k-points): 4 s on 4 vCPUs (AMD EPYC).", "Together these used 4.1 vCPU-hours."]}}